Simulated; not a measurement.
{"formula": "LaY2S3", "space_group": "Immm", "property": "relaxed structure and formation energy", "method": {"name": "r²SCAN", "program": "dft", "known_error": "On compounds other than oxides and halides in our tests, it missed measured formation enthalpies by 0.06 eV per atom and volumes by 1.6% on average. Its competing phases and elements may have used any of our builds. Put on one zero, their energies agreed within 0.13 meV per atom in nine of ten, but about one magnetic run in fifty ended in another state."}, "notes": ["A learned potential took the relaxation's first steps, and DFT finished it. No distortion of lower symmetry was looked for, except any that an order of spins or orbitals brings, so the crystal may be unstable against one.", "The hull is built from a list of measured and predicted phases of these elements, in the same method. Most of those were relaxed by a learned potential and then loosely by DFT, which in a few left the potential's cell as it was.", "In our tests the cohesive energies of 22 transition metals missed by 0.4 eV per atom on average, and a compound carries its elements' errors in proportion.", "The states at the Fermi level are averaged over about 0.1 eV.", "A label such as S1 counts that element's sites, in the structure's order.", "The formation energy is relative to double hcp La, hcp Y (ferromagnetic in r²SCAN, unlike the real metal; the moments lower that metal by about 40 meV per Y atom) and orthorhombic S₈."], "structure": {"cell": {"a": 3.965, "b": 5.666, "c": 12.05}, "sites": [["La", "2a", 0, 0, 0], ["Y", "4i", 0, 0, 0.3374], ["S", "2d", 0.5, 0, 0.5], ["S", "4j", 0.5, 0, 0.1782]], "relaxed_in": "r²SCAN", "before_relaxation": {"source": "a calculated one from the Alexandria database", "space_group": "Immm", "cell": {"a": 3.974, "b": 5.679, "c": 12.034}, "sites": [["La", "2a", 0, 0, 0], ["Y", "4i", 0, 0, 0.3371], ["S", "2d", 0.5, 0, 0.5], ["S", "4j", 0.5, 0, 0.1774]]}}, "values": {"formation_energy_eV_per_atom": -2.304, "energy_above_hull_meV_per_atom": 21, "cohesive_energy_eV_per_atom": 5.81, "band_gap_eV": 0.0, "states_at_fermi_level_per_eV_per_atom": 0.49, "unenhanced_sommerfeld_coefficient_mJ_per_K2_per_mol_of_atoms": 1.16, "density_g_per_cm3": 5.06, "volume_Å3_per_atom": 22.56, "magnetic_order": "none", "dimensions_of_bonding": 3, "is_polar": false, "nearest_neighbours_Å": {"Y–S": 2.76, "La–S": 2.83}, "neighbours": {"La": "6 S (2 at 2.83 and 4 at 2.92 Å), 2 La at 3.97 Å and 10 Y (8 at 3.97 and 2 at 4.07 Å) [LaS₆ octahedron, angles 85 to 95°]", "Y": "6 S (2 at 2.76, 2 at 2.79 and 2 at 2.84 Å) [YS₆ octahedron]", "S1": "4 Y at 2.79 Å and 2 La at 2.83 Å", "S2": "4 Y (2 at 2.76 and 2 at 2.84 Å) and 2 La at 2.92 Å"}, "shortest_distances_of_other_pairs_Å": {"Y–Y": 3.92}, "lowest_mixture_of_other_formulas": [{"formula": "LaYS2", "space_group": "R-3m", "share_of_atoms": 0.667, "formation_energy_eV_per_atom": -2.354, "structure_is_by_analogy": true}, {"formula": "YS", "space_group": "Fm-3m", "share_of_atoms": 0.333, "formation_energy_eV_per_atom": -2.264, "structure_is_from": "the Materials Project"}], "energy_above_that_mixture_meV_per_atom": 20}, "notes_on_the_results": {"notes": ["Through its 6 S, La shares edges with 2 La and 10 Y, and corners with 2 La (La–S–La 180°) and 4 Y. Through its 6 S, Y shares edges with 5 La and 7 Y, and corners with 2 La and 4 Y (Y–S–Y 172 to 180°).", "The crystal lies 21 meV per atom above another structure of this formula, one from OQMD in space group P-3m1. That structure has a formation energy of −2.325 eV per atom and 22.5 Å³ per atom, and is listed with 6 atoms in its primitive cell. On its own mesh of k-points, that structure's gap is zero in r²SCAN.", "No lower state came from starting with parallel spins."]}, "run_times": {"relaxation_and_ground_state": ["The learned potential PET-MAD, first guess at the structure, which DFT may not use (6 atoms): 12 s on 4 vCPUs (AMD EPYC).", "r²SCAN single point, 5 runs (6 atoms): from 7 s (243 k-points, light settings) to 25 s (243 k-points, spin-polarised, light settings) on 4 vCPUs, summing to 60 s.", "r²SCAN relaxation, 2 runs (6 atoms, 4 steps): 6 s (648 k-points) and 8 s (320 k-points) on 16 vCPUs (AMD EPYC).", "r²SCAN single point with band energies (6 atoms, 320 k-points, bands at 249 k-points): 8 s on 16 vCPUs (AMD EPYC).", "Together these used 11 vCPU-minutes."]}}